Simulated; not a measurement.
{"formula": "Lu2PbAt2", "space_group": "P-3m1", "property": "effective masses", "method": {"name": "r²SCAN+rVV10 without spin–orbit coupling or phonons, as the bare bands' conductivity masses, averaged over each edge's carriers at 300 K", "program": "The DFT code and BoltzTraP2 26.3.1", "known_error": "In our tests on two lead chalcogenides, of whose gaps spin–orbit coupling takes much, masses without it were about four times the measured ones or more."}, "notes": ["A carrier's mass is the harmonic mean over directions.", "The distance to the next band is the least at one k-point, among the states within 0.1 eV of the edge.", "Spin–orbit coupling splits a degenerate valence top, and can make the holes' density-of-states mass lighter.", "The remaining notes are on the crystal's structure and ground state.", "Nearly all the compounds of At from which the hull is built are copies of like elements' compounds, so a missing competing phase is likelier than usual.", "Spin–orbit coupling, left out unless a result names it, is strong in At. In our r²SCAN tests it raised four astatides' formation energies by 0.2 eV per At atom, lowered KAtF₄'s by as much, and narrowed the astatides' gaps by up to 0.9 eV.", "Without spin–orbit coupling, the gap in r²SCAN+rVV10 of a compound of Pb, Bi or Po can be far wider than the real one, as it is in PbTe and Bi₂Te₃.", "With spin–orbit coupling a gap in r²SCAN+rVV10 is usually too narrow, so it needn't be nearer the real one than the gap without."], "caution": "Some of these results are doubtful; see the notes after them.", "structure": {"cell": {"a": 4.356, "c": 10.761}, "sites": [["Pb", "1a", 0, 0, 0], ["Lu", "2d", "1/3", "2/3", 0.1499], ["At", "2d", "1/3", "2/3", 0.6635]], "relaxed_in": "r²SCAN+rVV10", "starting_structure": "a guess, made by putting other elements into a known structure and scaling its cell"}, "values": {"electron_mass_mₑ": 0.35, "electron_masses_by_direction_mₑ": {"in the ab plane": 0.26, "along c": 1.2}, "electron_density_of_states_mass_mₑ": 1.2, "effective_density_of_conduction_states_at_300_K_per_cm3": 3.1e+19, "conduction_bottom_at": "M", "distance_to_the_next_conduction_band_eV": 1.71, "hole_mass_mₑ": 0.64, "hole_masses_by_direction_mₑ": {"in the ab plane": 0.44, "along c": 5.7}, "hole_density_of_states_mass_mₑ": 1.4, "effective_density_of_valence_states_at_300_K_per_cm3": 4e+19, "valence_top_at": "Γ", "distance_to_the_next_valence_band_eV": 0.0}, "ground_state": {"method": "r²SCAN+rVV10", "program": "dft", "energy_above_hull_meV_per_atom": 6, "magnetic_order": "none"}, "notes_on_the_results": {"notes": ["Spin–orbit coupling, which is left out, takes much of HSE06's gap, so the real masses may be far from these, and even several times lighter.", "Two bands meet at the valence top, to within 5 meV.", "With spin–orbit coupling HSE06 leaves little or no gap, so the real crystal may be a semimetal without these band edges.", "The remaining notes are on the crystal's structure and ground state.", "Spin–orbit coupling takes the ground state's density of states at the Fermi level from 0.00 to 0.10 per eV per atom."]}, "run_times": {"this_property": ["r²SCAN+rVV10 single point with band energies (5 atoms, 144 k-points, bands at 50 k-points): 18 s on 4 vCPUs (AMD EPYC).", "r²SCAN+rVV10 single point with band energies, 5 runs (5 atoms, 144 k-points): from 7 s (bands at 182 k-points) to 24 s (bands at 320 k-points) on 16 vCPUs, summing to 89 s.", "BoltzTraP2, band interpolation and Boltzmann transport (5 atoms, 3 bands, 688 irreducible k-points): 39 s on 4 vCPUs (AMD EPYC).", "Together these used 28 vCPU-minutes."]}}